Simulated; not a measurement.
{"property": "binding of a point defect to a dislocation", "host": "GaAs", "host_structure": "zinc-blende", "dislocation": "Lomer edge dislocation", "burgers_vector": "1/2⟨110⟩, 4.01 Å long", "line": "⟨110⟩", "glide_plane": "{001}", "core": "As core", "form": "5/7 ring (rings as seen along the line)", "defect": "interstitial Li", "series": ["Interstitials at the Lomer edge dislocation (As core) in GaAs, by defect", "Interstitial Li at the dislocations of GaAs, by dislocation"], "definition": "The defect's energy in the perfect crystal less that at its best place found at the core, each over the same cell without it, so that a positive value means attraction. The defect is defined by the atoms added and removed, and may take any shape. The main value has the Fermi level 47% of the way up each method's own gap, which is about as near to the middle as the clean cores stay neutral in HSE06, and on each side the charge that HSE06 makes stable there, among those found. The cores' own bands keep their filling.", "cell": "A periodic cell of 560 atoms, 16.0 Å long along the line, has two straight dislocations of opposite sign. Each lies 20 Å from the nearest other, and the cell was strained to cancel its mean stress, except along the line. The two cores are chemically unlike, and can carry opposite charges, which shifts each one's electrostatic potential. One dislocation takes the defect.", "method": "Plane-wave PAW DFT in our DFT code, at 0 K, with no vibrations or spin–orbit coupling. Every run has a cutoff of 330 eV (the middle of its fade, and below the program's default for many elements), with our DFT code's larger frozen core for As, and Gaussian smearing of 0.01 eV. r²SCAN relaxed the structures, at its own lattice. The values in HSE06 and a dielectric-dependent r²SCAN hybrid (8.6% exact exchange, which is 1/ε∞ in r²SCAN) are single points on those. Each supercell's energy follows our DFT code's search for lower electronic states, magnetic ones included. The reference is a perfect supercell of 576 atoms with the same length along the line. Forces are under 0.02 eV/Å, at the k-point (¼, ¼, ¼). Charged cells have Kumagai and Oba's correction, with r²SCAN's static permittivity (a mean of 13.7), and the two cells are aligned by the potential at the atoms farthest from the cores. A charge counts only where our own test finds its carriers bound to the defect, and not spread through the cell or along a core. A carrier that only a hybrid's own relaxation would trap is missed.", "search": "At the core the learned potential PET-MAD made 96 relaxations, from unlike hollows and other places and from random leaps. At each charge of the main search another learned potential relaxed 76 starts. In 240 more in all, the interstitial had changed places with a near atom. DFT relaxed 27 structures: the lowest of those, and at other charges its own lowest and some with a bond opened, and some for their likeness to the crystal's best. The perfect crystal was searched likewise, with 6 in DFT.", "known_errors": "This kind of calculation missed its small check against measurements. In Si, r²SCAN binds neutral O 44% and neutral B 90% more strongly than measured, and neutral Au 53% more weakly, though measurements average over sites. A weaker check of sites, mostly against images of nitride alloys, passed with 9 of 10: in eight cases in GaN, AlN and diamond (four from one experiment) r²SCAN puts the solute on the observed side of the core, as its size alone would, and in GaN it picks the dislocation that gathers more Al, but not the one that gathers more Mg. Binding energies in other hosts, and the charge levels, are unchecked. In 15 repeats, a cell with 1.8 times the atoms changed r²SCAN's binding by 0.025 eV (3%) on average, and by up to 0.08 eV (20%) for a charged dopant in GaAs. In 5, a longer line changed it by 0.016 eV (1%) on average. In 29 random cases, two searches from different seeds, one twice as wide and neither with exchanges of atoms, gave main values within 0.05 eV in 25. For a vacancy and an interstitial in SiC they differed by 0.6 and 0.7 eV (19 and 66%). In 6 cases the energy at some charge differed by over 0.1 eV, so the other charges and the levels are less sure. On 67 bindings in 14 semiconductors, r²SCAN in VASP differed by 0.024 eV (2%) on average, and at most by 0.18 eV (43%), for Cu in InP. That leaves out five in which VASP ended in another spin state, and those in which it gave no value. In 58 tests of r²SCAN, PBEsol and RPBE on small cells, these settings gave forces within 0.5% of those at 600 eV with the default cores.", "doubts": ["A charged defect's binding here includes the electrostatic potential of a charged line, which depends on the distance to the other core, and in a real crystal on its screening.", "Some of these results are doubtful; see the notes after them."], "charge": {"at_the_core": 1, "in_the_perfect_crystal": 1}, "binding_energy_eV": {"r²SCAN": -0.01, "HSE06": -0.02, "dielectric-dependent r²SCAN hybrid": -0.02}, "agreement": "At least one is within 0.03 eV of zero, so the sign is unsure. They span 0.01 eV, or 60% of their mean size.", "by_charge": {"+3": {"r²SCAN at the core": "leaves holes in a band", "r²SCAN in the perfect crystal": "leaves holes in a band"}, "+1": {"r²SCAN at the core": "4 As + 6 Ga at 2.46–3.03 Å, 0.0 μB", "r²SCAN in the perfect crystal": "4 As + 6 Ga at 2.50–2.90 Å, 0.0 μB", "binding_eV": {"r²SCAN": -0.01, "HSE06": -0.02}}, "0": {"r²SCAN at the core": "6 As + 5 Ga at 2.82–3.44 Å, 1.0 μB, but not stable while the clean core is neutral, so the core itself may hold these carriers", "r²SCAN in the perfect crystal": "leaves electrons in a band"}, "−1": {"r²SCAN at the core": "4 As + 1 Ga at 2.48–2.83 Å, 0.0 μB, but not stable while the clean core is neutral, so the core itself may hold these carriers", "r²SCAN in the perfect crystal": "leaves electrons in a band"}, "−2": {"r²SCAN at the core": "4 As + 1 Ga at 2.51–2.83 Å, 1.0 μB, but not stable while the clean core is neutral, so the core itself may hold these carriers", "r²SCAN in the perfect crystal": "not calculated"}, "−3": {"r²SCAN at the core": "4 As at 2.58–2.72 Å, 0.0 μB, but not stable while the clean core is neutral, so the core itself may hold these carriers", "r²SCAN in the perfect crystal": "not calculated"}}, "charge_levels": {"about": "Transitions between the charges that count, in eV above the perfect crystal's valence edge, so with no shallow, hydrogen-like ones. HSE06 has only the charges that r²SCAN makes stable in or near its gap, at the core or in the crystal. The core's are given only within the window in which the clean core stays neutral, as judged by the clean array's bands and by opening a bond to trap two carriers.", "r²SCAN": {"crystal's_gap": 0.96, "in_the_perfect_crystal": "none found", "window": [0.24, 0.37], "at_the_core": "none found", "binding_eV_with_the_Fermi_level_at_the_window's_ends": [-0.01, -0.01]}, "HSE06": {"crystal's_gap": 1.36, "in_the_perfect_crystal": "none found", "window": [0.28, 0.69], "at_the_core": "none found", "binding_eV_with_the_Fermi_level_at_the_window's_ends": [-0.02, -0.02]}}, "by_place": {"about": "r²SCAN's binding at each unlike place that it relaxed, with the charge +1 there and in the perfect crystal. It leaves out 1 where the defect didn't hold that charge or the other dislocation changed, which may be lower. ", "columns": ["x from the core's middle (Å)", "y", "the clean site's volume (% over the crystal's)", "nearest atoms", "binding (eV)"], "rows": [[8.6, -0.6, 2.3, "4 As + 6 Ga at 2.46–3.03 Å", -0.01], [6.3, -3.5, 4.2, "4 As + 6 Ga at 2.48–2.97 Å", -0.07], [-4.1, -6.4, 6.3, "4 As + 6 Ga at 2.51–3.02 Å", -0.09], [0.0, -0.3, 6.8, "6 As + 7 Ga at 2.84–3.52 Å", -0.1], [2.0, 5.6, -7.2, "4 As + 6 Ga at 2.41–2.86 Å", -0.24], [-2.1, -4.7, 9.8, "4 Ga + 6 As at 2.66–3.14 Å", -0.25]]}, "structures_in_r²SCAN": {"about": "Of the main states. Atoms are given in Å from the guest, with z along the line, and at the core y normal to {001}. The crystal's nearest neighbours are 2.45 Å apart. An interstitial's clean site is the six nearest atoms of the clean cell. A Löwdin charge depends on its basis, and suits only a comparison of the two places.", "clean_core": {"period_ang": 4.01, "in_8.02_ang_of_line": {"rings_of_3_4_5_or_7_atoms": {"5": 4, "7": 4}, "atoms_without_their_four_usual_neighbours": {"As bonded to 1 As and 3 Ga": 4}}, "shortest_and_longest_bonds_ang": {"Ga–As": [2.36, 2.66], "As–As": [2.49, 2.49]}, "least_and_greatest_bond_angle_deg": [93, 127]}, "at_the_core": {"ang_from_the_core's_middle": 8.6, "side": "away from the extra half-plane (stretched)", "clean_site's_Voronoi_volume_percent_over_the_crystal's": 2.3, "electron's_potential_energy_at_the_clean_site_over_the_far_atoms'_eV": -0.11, "nearest_atoms": "4 As + 6 Ga at 2.46–3.03 Å", "host_atoms_that_moved_over_0.3_bonds": 0, "Lowdin_charge_e": 0.75, "moment_added_to_the_cell_muB": 0.0, "charge_correction_eV": 0.05, "atoms": ["Li 0.00 0.00 0.00", "As 1.92 -1.53 0.00", "As 0.32 1.43 -2.04", "As 0.32 1.43 2.04", "As -2.17 -1.47 0.00", "Ga -1.90 -0.05 2.07", "Ga -1.90 -0.05 -2.07", "Ga 0.73 2.85 0.00", "Ga -0.23 -2.99 0.00", "Ga 2.24 -0.08 -2.03", "Ga 2.24 -0.08 2.03", "Ga -3.23 2.86 0.00"]}, "in_the_perfect_crystal": {"nearest_atoms": "4 As + 6 Ga at 2.50–2.90 Å", "host_atoms_that_moved_over_0.3_bonds": 0, "Lowdin_charge_e": 0.76, "moment_added_to_the_cell_muB": 0.0, "charge_correction_eV": 0.06, "atoms": ["Li 0.00 0.00 0.00", "As 0.00 -2.50 0.00", "As -1.18 0.84 -2.04", "As 2.36 0.84 0.00", "As -1.18 0.84 2.04", "Ga 2.36 -1.67 0.00", "Ga -1.18 -1.67 -2.04", "Ga 1.18 1.67 -2.04", "Ga -1.18 -1.67 2.04", "Ga 1.18 1.67 2.05", "Ga -2.36 1.67 0.00"]}}, "notes_on_the_results": {"doubts": ["The defect is hardly bound or is repelled, so the value is only that of the best place tried, 9 Å from the core's middle, and would tend to zero farther out.", "In r²SCAN the clean cell would itself take up charge at that Fermi level, so the neutral line isn't the true reference there.", "So whatever happens over about 5 Å from a core may owe more to the cell than to a lone dislocation."]}, "run_times": ["r²SCAN relaxation of the host alone in the dipole's cell, with a search for lower electronic states, in our DFT code (560 atoms): 49 s on one H200.", "a search of a defect's sites and shapes, with the learned potential PET-MAD, 2 runs (560 to 576 atoms): 350 to 378 s each on 16 vCPUs (AMD EPYC, Intel Xeon).", "r²SCAN relaxation of the defect in the dipole's cell, with a search for lower electronic states, in our DFT code, 27 runs (561 atoms): 45 to 128 s each on one H100.", "relaxations with a learned potential, and not DFT, 15 runs (561 to 577 atoms): 4 to 22 s each on one shared H100.", "r²SCAN relaxation of the host after the guest has left, in the dipole's cell, with a search for lower electronic states, in our DFT code, 3 runs (560 atoms): 76 to 79 s each on one H100.", "HSE06 single point of the defect in the dipole's cell, with a search for lower electronic states, in our DFT code, 3 runs (561 atoms): 92 to 93 s each on one H100.", "HSE06 single point of the host alone in the dipole's cell, with a search for lower electronic states, in our DFT code (560 atoms): 83 s on one H200.", "r²SCAN relaxation of carriers that the clean core traps, in the dipole's cell, with a search for lower electronic states, in our DFT code (560 atoms): 52 s on one H100.", "r²SCAN relaxation of carriers that the clean core traps, in the dipole's cell, with a search for lower electronic states, in our DFT code (560 atoms): 59 s on one H200.", "dielectric-dependent r²SCAN hybrid single point of the defect in the dipole's cell, with a search for lower electronic states, in our DFT code (561 atoms): 119 s on one H100.", "dielectric-dependent r²SCAN hybrid single point of the host alone in the dipole's cell, with a search for lower electronic states, in our DFT code (560 atoms): 116 s on one H200.", "r²SCAN relaxation of the host alone in the perfect supercell, with a search for lower electronic states, in our DFT code (576 atoms): 41 s on one H100.", "r²SCAN relaxation of the defect in the perfect supercell, with a search for lower electronic states, in our DFT code, 6 runs (577 atoms): 44 to 96 s each on one H100.", "HSE06 single point of the defect in the perfect supercell, with a search for lower electronic states, in our DFT code (577 atoms): 100 s on one H100.", "HSE06 single point of the host alone in the perfect supercell, with a search for lower electronic states, in our DFT code (576 atoms): 87 s on one H200.", "dielectric-dependent r²SCAN hybrid single point of the defect in the perfect supercell, with a search for lower electronic states, in our DFT code (577 atoms): 126 s on one H100.", "dielectric-dependent r²SCAN hybrid single point of the host alone in the perfect supercell, with a search for lower electronic states, in our DFT code (576 atoms): 114 s on one H200."]}